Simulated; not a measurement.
{"formula": "Sm2O3", "space_group": "Ia-3", "property": "band gap under pressure", "method": {"name": "r²SCAN, from cells of slightly less and more volume with the shape and atoms relaxed, at 0 K", "program": "our DFT code", "known_error": "In our tests of r²SCAN on nine mostly stiff crystals without moments, the gap's dE/d ln V was on average 1.0 eV from the measured one and its dE/dP 7 meV per GPa, though a soft crystal's error per GPa can be many times that; none of those tests used our PAW files with 4f in the core."}, "notes": ["With 4f held in the core, the band edges are those of the other electrons, and the real crystal may have a 4f level between them.", "The remaining notes are on the crystal's structure and ground state.", "Sm is calculated as trivalent, with its 4f electrons held in the core, so their moment and levels are left out. Its PAW file is pslibrary's, regenerated with an added f projector that was set by agreement with VASP.", "Sm's empty 4f level may really lie below the conduction band, and narrow the gap.", "The gap in r²SCAN is usually too narrow, unless a real 4f level lies inside it."], "values": {"gap_slope_with_pressure_meV_per_GPa": 25.0, "gap_slope_with_log_volume_eV": -3.54, "least_direct_gap_slope_with_log_volume_eV": -3.82, "hydrostatic_bulk_modulus_GPa": 142}, "measured": ["Measured: bulk modulus 149 GPa (powder, equation of state).", "Measured: bulk modulus 116 GPa (powder, equation of state)."], "structure": {"cell": {"a": 10.933}, "sites": [["Sm", "8a", 0, 0, 0], ["Sm", "24d", 0.2814, 0, 0.25], ["O", "48e", 0.0998, 0.1408, 0.6289]], "relaxed_in": "r²SCAN", "starting_structure": "a calculated one from the Materials Project"}, "ground_state": {"method": "r²SCAN", "program": "our DFT code", "energy_above_hull_meV_per_atom": 0, "band_gap_eV": 4.28, "magnetic_order_without_4f_moments": "none"}, "notes_on_the_results": {"notes": ["With 2% less and more volume (steps of 0.02 in ln V), and the shape and atoms relaxed, the pressure changes by +2.96 and −2.70 GPa, which is a bulk modulus of 142 GPa.", "The r²SCAN gap changes by +71 meV when squeezed and by −70 meV when stretched, so dE/d ln V is −3.54 eV and dE/dP is 25.0 meV per GPa.", "The least direct gap changes by +77 meV when squeezed and by −76 meV when stretched, so its dE/d ln V is −3.82 eV and its dE/dP is 27.0 meV per GPa."]}, "run_times": {"this_property": ["Our DFT code, r²SCAN relaxation in a fixed cell, 3 runs (40 atoms, 4×4×4 k-mesh): from 12 s (1 step) to 26 s (4 steps) on 16 vCPUs (AMD EPYC), summing to 63 s.", "Our DFT code, r²SCAN single point with band energies, 3 runs (40 atoms, 3×3×3 k-mesh, bands at 19 k-points): 12 to 16 s each on 16 vCPUs (AMD EPYC), summing to 41 s.", "Together these used 28 vCPU-minutes."]}}